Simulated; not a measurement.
{"subject": "A step of wet etching: the Si–Si bond of SiF₃–SiF₃, attacked in water by HF, with 3 further water molecules", "context": "The cluster is a free molecule that stands for one site of silicon, with no lattice to hold it. The etchant is met in dilute HF. Clusters and etchants are crossed systematically, so this needn't be a workable etch, and one step's rate isn't a film's etch rate.", "cluster_smiles": "F[Si:1](F)(F)[Si:2](F)(F)F", "etchant_smiles": "[FH:3]", "numbered_atoms": "1 is the centre, 2 leaves it, and 3 or an atom like it attacks. Protons on N, O, S and halogens are free to move, so the names are of the starting forms.", "total_charge": 0, "method": {"search": "A learned potential (OrbMol-v2), with a correction for the solvent that we fitted to DFT, searched at random for the complexes, intermediates and saddles, with protons passing directly or by way of the other molecules. It kept only paths on which the named etchant breaks the named bond, though a water may bind the centre too, and which leave the cluster's other bonds whole. So an attack by another of the molecules, on another bond or on a capping group may be faster. Most of that search ran on a quicker network that we taught to copy the potential, which then refined the lowest. All structures are closed shells, so no path by way of radicals, or of the solid's own electrons and holes, was searched.", "structures_and_vibrations": "B3LYP-D4 in PySCF, in a C-PCM continuum of water with SMD's radii (but at least 2 Å for metals), then converged the lowest candidates, followed each saddle downhill to both its ends by relaxations in short steps, and gave the vibrations, by differences of its forces. Its basis is def2-SVP on H to F, and def2-TZVP on heavier atoms without the main groups' f functions, with diffuse functions on N, chalcogens and halogens. Every structure, vibration and energy here is from DFT or beyond. ", "energies": "Final energies are single points by PySCF, in the def2-TZVPD basis with density fitting, in SMD's continuum of water at 25 °C, with SMD18's radii for Br and I and at least 2 Å for each metal. Elements past Kr have def2's scalar-relativistic core potentials, and there is no other relativity, no spin–orbit coupling and no counterpoise correction. The second continuum is C-PCM, with 1.2 times the van der Waals radii (1.32 Å for H, and at least 2.4 Å for metals) and no surface tensions. The values in a vacuum are on the same structures. There most ions with two or more negative charges don't bind their last electrons, which only the basis holds in. CCSD(T) is a composite estimate of its basis limit in a vacuum, with ωB97M-V's solvation energy added: Hartree–Fock in quadruple zeta, MP2's correlation extrapolated from triple and quadruple zeta (both by PySCF), and Psi4's DLPNO-CCSD(T) less its local MP2 in triple zeta, with its normal cut-offs, but for a tight one on pairs and looser ones on triples. The bases are jun-cc-pV(n+d)Z for H, B to F and Al to Cl, cc-pwCVnZ for the d block, and aug-cc-pwCVnZ less its highest diffuse shell for the heavier p block, with core potentials from Cu on. The d block's outer cores and the heavier p block's d shells are correlated, and other cores are frozen. On 14 small reactions of ours, the local approximation was 0.014 eV (0.6% of their mean size) from canonical CCSD(T) on average, and at most 0.04 eV (3%), and bound every complex a little too weakly.", "charges_and_bond_orders": "Charges, Wiberg's bond orders (both in intrinsic atomic orbitals) and frontier levels are ωB97M-V's in SMD. Atoms are numbered by their lines in that point's own structure, and angles are in degrees.", "free_energies": "A free energy adds to each method's energy the zero-point and thermal terms of a rigid rotor and harmonic oscillator, with Grimme's free-rotor entropy for soft modes, at 1 mol/L. Each state is the lowest arrangement that was found for it, with no symmetry number or entropy of conformers, so values are for one bond. Changes of conformer and of hydrogen bonds, the moves of protons away from an intermediate's centre or within the reactants' and products' complexes, and a metal's uptake of water are all taken to be fast.", "barriers_and_rates": "The barrier is the largest rise in free energy along the path, from the separate reactants, their complex, or any intermediate that is reached before that rise's top. B3LYP-D4, with estimated thermal terms, judges which minima off the path are so reached. But where such a minimum seemed deep enough to raise the barrier, and its way in lay within about 30 kJ/mol of that top, ωB97M-V at 25 °C settles it for all methods. Every method's barrier is along the path that is lowest by ωB97M-V, which needn't be its own lowest. Rates are Eyring's, with no tunnelling or recrossing. The continuum is that of pure water at 25 °C at every temperature, which is a rough stand-in for a hot or concentrated bath, and its own entropy is counted in the energy. Bringing molecules together costs a gas's entropy here, so a barrier from the separate reactants probably grows too fast with temperature, by roughly 15 kJ/mol in 100 K, and these rates give no reliable activation energy."}, "known_errors": "These calculations missed their check against measurements, in every method. On 31 measured rates of molecules in water, ωB97M-V's barriers are 13 kJ/mol (17%) off on average, which is over a hundredfold in rate. It orders 49 of 53 clearly different pairs of molecules' rates rightly, but its differences are about as far off as the measured ones are large. Against 19 etch rates of Si, Ge and their compounds, each taken as one site's barrier, it's 27 kJ/mol (30%) off, and orders only 16 of 21 clear pairs rightly, so it doesn't predict selectivities. Its 22 activation energies are 30 kJ/mol (51%) too low on average. No molecule tested an oxidation, fluoride's attack on Si, or any bond of Si or Ge but Si–O, and nothing tested HfO₂, ZrO₂, a low-k film or any III–V compound but AlN. For Si–Si and Si–H bonds, ωB97M-V's barriers are 4 kJ/mol (5%) off on average against five etch rates of silicon, in baths with no oxidant. In our own tests, three new searches in place of the one, with an earlier and less thorough way of following them up, moved 102 barriers by 4 kJ/mol (6%) on average, 13 of them by over 10, and by at most 26. Converging and vibrating the structures again in a triple-zeta basis on every atom moved 21 smaller cases' barriers by 1.2 kJ/mol (1.4%) on average, and by at most 4. The forces leave out the grid's response. Adding it, on a finer grid, moved 34 structures' free energies by 0.3 kJ/mol on average (0.4% of a typical barrier), and by at most 3.", "separate_reactants": {"about": "The zero of every level is the cluster alone at 1 mol/L, and the etchant together with its waters at 1 mol/L, each in the continuum.", "cluster": {"centre": "Si2", "centre's_charge": 1.69, "centre's_neighbours": [{"atoms": "Si2–Si5", "group": "Si(F)(F)(F), which leaves", "length_ang": 2.329, "bond_order": 0.83, "charge": 1.69}, {"atoms": "Si2–F1", "group": "F", "length_ang": 1.587, "bond_order": 0.66, "charge": -0.56, "hydrogen_bonds_accepted": 0, "angle_from_the_leaving_atom": 111}, {"atoms": "Si2–F3", "group": "F", "length_ang": 1.587, "bond_order": 0.66, "charge": -0.56, "hydrogen_bonds_accepted": 0, "angle_from_the_leaving_atom": 111}, {"atoms": "Si2–F4", "group": "F", "length_ang": 1.587, "bond_order": 0.66, "charge": -0.56, "hydrogen_bonds_accepted": 0, "angle_from_the_leaving_atom": 111}], "highest_filled_eV": -12.473, "lowest_empty_eV": 0.838, "imaginary_modes_counted_as_real_per_cm": ["28i"]}, "etchant_with_its_waters": {"molecules": "HF + 3 H₂O", "highest_filled_eV": -11.694}}, "mechanism": "associative: the centre takes a new group, and the bond breaks afterwards", "lowest_path_found": [{"point": "the reactants' complex", "molecules": "Si₂F₆ + HF + 3 H₂O", "free_energy_at_25_C_kJ_per_mol": {"ωB97M-V": -6.3, "PBE0-D3(BJ)": 5.2, "r²SCAN-D4": -5.6, "LC-ωPBE-D3(BJ)": 1.9, "ωB97M-V in C-PCM": -0.7}, "energy_without_thermal_terms_by_ωB97M-V_kJ_per_mol": -59.8, "centre": "Si2", "centre's_charge": 1.62, "centre's_neighbours": [{"atoms": "Si2–Si5", "group": "Si(F)(F)(F), which leaves", "length_ang": 2.297, "bond_order": 0.84, "charge": 1.63}, {"atoms": "Si2–F1", "group": "F", "length_ang": 1.596, "bond_order": 0.64, "charge": -0.57, "hydrogen_bonds_accepted": 0, "angle_from_the_leaving_atom": 123}, {"atoms": "Si2–F3", "group": "F", "length_ang": 1.611, "bond_order": 0.61, "charge": -0.59, "hydrogen_bonds_accepted": 0, "angle_from_the_leaving_atom": 108}, {"atoms": "Si2–F4", "group": "F", "length_ang": 1.604, "bond_order": 0.62, "charge": -0.58, "hydrogen_bonds_accepted": 0, "angle_from_the_leaving_atom": 112}]}, {"point": "saddle 1", "what": "Between the two ends of its descents, Si2–F9 forms and H13 moves from F9 to O12.", "unstable_mode_per_cm": "170i", "that_mode_mostly_changes": ["Si2–F9", "F9–H13", "O12–H13"], "free_energy_at_25_C_kJ_per_mol": {"ωB97M-V": -3.0, "PBE0-D3(BJ)": 8.3, "r²SCAN-D4": -3.6, "LC-ωPBE-D3(BJ)": 4.5, "ωB97M-V in C-PCM": 7.5}, "energy_without_thermal_terms_by_ωB97M-V_kJ_per_mol": -57.8, "centre": "Si2", "centre's_charge": 1.62, "centre's_neighbours": [{"atoms": "Si2–Si5", "group": "Si(F)(F)(F), which leaves", "length_ang": 2.293, "bond_order": 0.84, "charge": 1.61}, {"atoms": "Si2–F1", "group": "F", "length_ang": 1.62, "bond_order": 0.6, "charge": -0.59, "hydrogen_bonds_accepted": 0, "angle_from_the_leaving_atom": 106}, {"atoms": "Si2–F3", "group": "F", "length_ang": 1.6, "bond_order": 0.64, "charge": -0.57, "hydrogen_bonds_accepted": 0, "angle_from_the_leaving_atom": 122}, {"atoms": "Si2–F4", "group": "F", "length_ang": 1.605, "bond_order": 0.63, "charge": -0.58, "hydrogen_bonds_accepted": 0, "angle_from_the_leaving_atom": 115}, {"atoms": "Si2–F9", "group": "F", "length_ang": 2.333, "bond_order": 0.15, "charge": -0.6, "hydrogen_bonds_accepted": 1, "angle_from_the_leaving_atom": 70}], "other_changing_bonds": [{"atoms": "F9–H13", "length_ang": 1.194, "bond_order": 0.36}, {"atoms": "O12–H13", "length_ang": 1.156, "bond_order": 0.46}]}, {"point": "intermediate 1", "what": "an adduct", "molecules": "Si₂F₇⁻ + H₃O⁺ + 2 H₂O", "free_energy_at_25_C_kJ_per_mol": {"ωB97M-V": -35.6, "PBE0-D3(BJ)": -27.2, "r²SCAN-D4": -36.1, "LC-ωPBE-D3(BJ)": -32.0, "ωB97M-V in C-PCM": -17.6}, "energy_without_thermal_terms_by_ωB97M-V_kJ_per_mol": -94.6, "centre": "Si2", "centre's_charge": 1.66, "centre's_neighbours": [{"atoms": "Si2–Si5", "group": "Si(F)(F)(F), which leaves", "length_ang": 2.332, "bond_order": 0.81, "charge": 1.55}, {"atoms": "Si2–F1", "group": "F", "length_ang": 1.684, "bond_order": 0.51, "charge": -0.64, "hydrogen_bonds_accepted": 0, "angle_from_the_leaving_atom": 91}, {"atoms": "Si2–F3", "group": "F", "length_ang": 1.63, "bond_order": 0.6, "charge": -0.6, "hydrogen_bonds_accepted": 0, "angle_from_the_leaving_atom": 120}, {"atoms": "Si2–F4", "group": "F", "length_ang": 1.629, "bond_order": 0.6, "charge": -0.59, "hydrogen_bonds_accepted": 0, "angle_from_the_leaving_atom": 127}, {"atoms": "Si2–F9", "group": "F", "length_ang": 1.737, "bond_order": 0.45, "charge": -0.61, "hydrogen_bonds_accepted": 1, "angle_from_the_leaving_atom": 85}]}, {"point": "held point 1", "what": "No lower saddle was found for this part, in which Si2–Si5 breaks. In its place this is the structure relaxed with Si2–Si5 held apart, from which DFT falls to the bonded side when it's let go.", "force_left_on_that_bond_eV_per_ang": 0.06, "free_energy_at_25_C_kJ_per_mol": {"ωB97M-V": 24.0, "PBE0-D3(BJ)": 46.8, "r²SCAN-D4": 42.7, "LC-ωPBE-D3(BJ)": 55.6, "ωB97M-V in C-PCM": 42.8}, "energy_without_thermal_terms_by_ωB97M-V_kJ_per_mol": -30.5, "centre": "Si2", "centre's_charge": 2.18, "centre's_neighbours": [{"atoms": "Si2–Si5", "group": "Si(F)(F)(F), which leaves", "length_ang": 3.818, "bond_order": 0.05, "charge": 0.98}, {"atoms": "Si2–F1", "group": "F", "length_ang": 1.571, "bond_order": 0.68, "charge": -0.55, "hydrogen_bonds_accepted": 0, "angle_from_the_leaving_atom": 64}, {"atoms": "Si2–F3", "group": "F", "length_ang": 1.571, "bond_order": 0.68, "charge": -0.55, "hydrogen_bonds_accepted": 0, "angle_from_the_leaving_atom": 70}, {"atoms": "Si2–F4", "group": "F", "length_ang": 1.575, "bond_order": 0.68, "charge": -0.56, "hydrogen_bonds_accepted": 0, "angle_from_the_leaving_atom": 170}, {"atoms": "Si2–F9", "group": "F", "length_ang": 1.571, "bond_order": 0.68, "charge": -0.55, "hydrogen_bonds_accepted": 0, "angle_from_the_leaving_atom": 81}]}, {"point": "intermediate 2", "what": "an intermediate with the bond broken and a new group on the centre", "molecules": "SiF₄ + SiF₃⁻ + H₃O⁺ + 2 H₂O", "free_energy_at_25_C_kJ_per_mol": {"ωB97M-V": 9.2, "PBE0-D3(BJ)": 27.6, "r²SCAN-D4": 19.2, "LC-ωPBE-D3(BJ)": 34.9, "ωB97M-V in C-PCM": 21.0}, "energy_without_thermal_terms_by_ωB97M-V_kJ_per_mol": -38.6, "centre": "Si2", "centre's_charge": 2.17, "centre's_neighbours": [{"atoms": "Si2–Si5", "group": "Si(F)(F)(F), which leaves", "length_ang": 3.955, "bond_order": 0, "charge": 1.13}, {"atoms": "Si2–F1", "group": "F", "length_ang": 1.582, "bond_order": 0.66, "charge": -0.57, "hydrogen_bonds_accepted": 0, "angle_from_the_leaving_atom": 96}, {"atoms": "Si2–F3", "group": "F", "length_ang": 1.572, "bond_order": 0.67, "charge": -0.55, "hydrogen_bonds_accepted": 0, "angle_from_the_leaving_atom": 55}, {"atoms": "Si2–F4", "group": "F", "length_ang": 1.572, "bond_order": 0.67, "charge": -0.56, "hydrogen_bonds_accepted": 0, "angle_from_the_leaving_atom": 68}, {"atoms": "Si2–F9", "group": "F", "length_ang": 1.577, "bond_order": 0.67, "charge": -0.56, "hydrogen_bonds_accepted": 0, "angle_from_the_leaving_atom": 158}], "imaginary_modes_counted_as_real_per_cm": ["32i"]}, {"point": "saddle 2", "what": "Between the two ends of its descents, Si2–O12 forms and H17 moves from O11 to Si5.", "unstable_mode_per_cm": "588i", "that_mode_mostly_changes": ["Si5–H17", "O11–H17"], "free_energy_at_25_C_kJ_per_mol": {"ωB97M-V": 6.1, "PBE0-D3(BJ)": 22.4, "r²SCAN-D4": 10.5, "LC-ωPBE-D3(BJ)": 29.4, "ωB97M-V in C-PCM": 14.3}, "energy_without_thermal_terms_by_ωB97M-V_kJ_per_mol": -37.0, "note": "By ωB97M-V, with the thermal terms, it lies under a neighbouring minimum, and so is no barrier from that side.", "centre": "Si2", "centre's_charge": 2.17, "centre's_neighbours": [{"atoms": "Si2–Si5", "group": "Si(F)(F)(F), which leaves", "length_ang": 3.952, "bond_order": 0, "charge": 1.26}, {"atoms": "Si2–F1", "group": "F", "length_ang": 1.584, "bond_order": 0.66, "charge": -0.57, "hydrogen_bonds_accepted": 0, "angle_from_the_leaving_atom": 96}, {"atoms": "Si2–F3", "group": "F", "length_ang": 1.574, "bond_order": 0.67, "charge": -0.55, "hydrogen_bonds_accepted": 0, "angle_from_the_leaving_atom": 55}, {"atoms": "Si2–F4", "group": "F", "length_ang": 1.573, "bond_order": 0.67, "charge": -0.56, "hydrogen_bonds_accepted": 0, "angle_from_the_leaving_atom": 67}, {"atoms": "Si2–F9", "group": "F", "length_ang": 1.577, "bond_order": 0.67, "charge": -0.56, "hydrogen_bonds_accepted": 0, "angle_from_the_leaving_atom": 158}, {"atoms": "Si2–O12", "group": "OH₂", "length_ang": 2.698, "bond_order": 0.09, "charge": -0.71, "hydrogen_bonds_accepted": 1, "angle_from_the_leaving_atom": 83}], "other_changing_bonds": [{"atoms": "Si5–H17", "length_ang": 1.909, "bond_order": 0.46}, {"atoms": "O11–H17", "length_ang": 1.154, "bond_order": 0.43}]}, {"point": "the products' complex", "molecules": "SiHOF₄⁻ + SiHF₃ + H₃O⁺ + H₂O", "free_energy_at_25_C_kJ_per_mol": {"ωB97M-V": -138.6, "PBE0-D3(BJ)": -114.3, "r²SCAN-D4": -137.4, "LC-ωPBE-D3(BJ)": -123.1, "ωB97M-V in C-PCM": -123.4}, "energy_without_thermal_terms_by_ωB97M-V_kJ_per_mol": -198.8, "centre": "Si2", "centre's_charge": 2.06, "centre's_neighbours": [{"atoms": "Si2–Si5", "group": "SiH(F)(F)(F), which leaves", "length_ang": 4.035, "bond_order": 0, "charge": 1.86}, {"atoms": "Si2–F1", "group": "F", "length_ang": 1.695, "bond_order": 0.5, "charge": -0.62, "hydrogen_bonds_accepted": 1}, {"atoms": "Si2–F3", "group": "F", "length_ang": 1.637, "bond_order": 0.59, "charge": -0.58, "hydrogen_bonds_accepted": 0}, {"atoms": "Si2–F4", "group": "F", "length_ang": 1.629, "bond_order": 0.61, "charge": -0.6, "hydrogen_bonds_accepted": 0}, {"atoms": "Si2–F9", "group": "F", "length_ang": 1.682, "bond_order": 0.53, "charge": -0.64, "hydrogen_bonds_accepted": 0}, {"atoms": "Si2–O12", "group": "OH", "length_ang": 1.678, "bond_order": 0.66, "charge": -0.85, "hydrogen_bonds_accepted": 1}], "imaginary_modes_counted_as_real_per_cm": ["10i"]}], "barrier": {"at_25_C_kJ_per_mol": {"ωB97M-V": 59.6, "PBE0-D3(BJ)": 74.0, "r²SCAN-D4": 78.8, "LC-ωPBE-D3(BJ)": 87.7, "ωB97M-V in C-PCM": 60.4}, "range_over_the_methods_kJ_per_mol": 28.1, "that_range_as_percent_of_ωB97M-V's_barrier": 47, "by_ωB97M-V_it_runs": "from intermediate 1 to held point 1", "its_parts_by_ωB97M-V_kJ_per_mol": {"energy_in_a_vacuum": 30.3, "the_continuum": 33.9, "zero_point_energy": -3.2, "thermal_enthalpy": 0.9, "minus_T_times_entropy": -2.3}, "the_same_rise_by_the_structures'_B3LYP-D4_kJ_per_mol": 73.5}, "rates": [{"celsius": 25, "barrier_by_ωB97M-V_kJ_per_mol": 59.6, "log10_of_the_rate_per_second_with_1_mol_per_L_of_etchant": {"ωB97M-V": 2.4, "PBE0-D3(BJ)": -0.2, "r²SCAN-D4": -1.0, "LC-ωPBE-D3(BJ)": -2.6, "ωB97M-V in C-PCM": 2.2}, "log10_of_the_dilute_rate_constant_from_the_separate_reactants_by_ωB97M-V_L_per_mol_s": 8.6}, {"celsius": 80, "barrier_by_ωB97M-V_kJ_per_mol": 59.6, "log10_of_the_rate_per_second_with_1_mol_per_L_of_etchant": {"ωB97M-V": 4.1, "PBE0-D3(BJ)": 1.9, "r²SCAN-D4": 1.2, "LC-ωPBE-D3(BJ)": -0.1, "ωB97M-V in C-PCM": 3.9}}], "another_path": {"mechanism": "associative: the centre takes a new group, and the bond breaks afterwards", "points": ["the reactants' complex", {"point": "saddle 3", "what": "Between the two ends of its descents, Si2–F9 forms, Si2–O12 forms and H13 moves from F9 to O10.", "unstable_mode_per_cm": "126i", "that_mode_mostly_changes": ["Si2–F9", "O10–H13"], "free_energy_at_25_C_kJ_per_mol": {"ωB97M-V": 12.5, "PBE0-D3(BJ)": 26.9, "r²SCAN-D4": 16.5, "LC-ωPBE-D3(BJ)": 17.8, "ωB97M-V in C-PCM": 37.5}, "energy_without_thermal_terms_by_ωB97M-V_kJ_per_mol": -29.8, "centre": "Si2", "centre's_charge": 1.61, "centre's_neighbours": [{"atoms": "Si2–Si5", "group": "Si(F)(F)(F), which leaves", "length_ang": 2.317, "bond_order": 0.82, "charge": 1.6}, {"atoms": "Si2–F1", "group": "F", "length_ang": 1.658, "bond_order": 0.54, "charge": -0.59, "hydrogen_bonds_accepted": 1, "angle_from_the_leaving_atom": 95}, {"atoms": "Si2–F3", "group": "F", "length_ang": 1.622, "bond_order": 0.61, "charge": -0.59, "hydrogen_bonds_accepted": 0, "angle_from_the_leaving_atom": 149}, {"atoms": "Si2–F4", "group": "F", "length_ang": 1.626, "bond_order": 0.58, "charge": -0.6, "hydrogen_bonds_accepted": 0, "angle_from_the_leaving_atom": 106}, {"atoms": "Si2–F9", "group": "FH", "length_ang": 2.312, "bond_order": 0.15, "charge": -0.54, "hydrogen_bonds_accepted": 0, "angle_from_the_leaving_atom": 71}, {"atoms": "Si2–O12", "group": "OH₂", "length_ang": 2.061, "bond_order": 0.3, "charge": -0.68, "hydrogen_bonds_accepted": 0, "angle_from_the_leaving_atom": 82}], "other_changing_bonds": [{"atoms": "F9–H13", "length_ang": 1.092, "bond_order": 0.46}, {"atoms": "O10–H13", "length_ang": 1.268, "bond_order": 0.36}]}, {"point": "intermediate 3", "what": "an adduct", "molecules": "Si₂H₂OF₇⁻ + H₃O⁺ + H₂O", "free_energy_at_25_C_kJ_per_mol": {"ωB97M-V": -25.4, "PBE0-D3(BJ)": -12.0, "r²SCAN-D4": -22.8, "LC-ωPBE-D3(BJ)": -20.6, "ωB97M-V in C-PCM": 0.4}, "energy_without_thermal_terms_by_ωB97M-V_kJ_per_mol": -91.7, "centre": "Si2", "centre's_charge": 1.63, "centre's_neighbours": [{"atoms": "Si2–Si5", "group": "Si(F)(F)(F), which leaves", "length_ang": 2.363, "bond_order": 0.77, "charge": 1.52}, {"atoms": "Si2–F1", "group": "F", "length_ang": 1.687, "bond_order": 0.51, "charge": -0.64, "hydrogen_bonds_accepted": 0, "angle_from_the_leaving_atom": 92}, {"atoms": "Si2–F3", "group": "F", "length_ang": 1.726, "bond_order": 0.46, "charge": -0.6, "hydrogen_bonds_accepted": 1, "angle_from_the_leaving_atom": 95}, {"atoms": "Si2–F4", "group": "F", "length_ang": 1.68, "bond_order": 0.51, "charge": -0.63, "hydrogen_bonds_accepted": 0, "angle_from_the_leaving_atom": 95}, {"atoms": "Si2–F9", "group": "F", "length_ang": 1.712, "bond_order": 0.47, "charge": -0.61, "hydrogen_bonds_accepted": 1, "angle_from_the_leaving_atom": 93}, {"atoms": "Si2–O12", "group": "OH₂", "length_ang": 1.934, "bond_order": 0.37, "charge": -0.66, "hydrogen_bonds_accepted": 0, "angle_from_the_leaving_atom": 179}]}, {"point": "held point 2", "what": "No lower saddle was found for this part, in which Si2–Si5 breaks. In its place this is the structure relaxed with Si2–Si5 held apart, from which DFT falls to the bonded side when it's let go.", "force_left_on_that_bond_eV_per_ang": 0.0, "free_energy_at_25_C_kJ_per_mol": {"ωB97M-V": 29.9, "PBE0-D3(BJ)": 58.1, "r²SCAN-D4": 52.9, "LC-ωPBE-D3(BJ)": 60.7, "ωB97M-V in C-PCM": 58.6}, "energy_without_thermal_terms_by_ωB97M-V_kJ_per_mol": -33.4, "centre": "Si2", "centre's_charge": 2.08, "centre's_neighbours": [{"atoms": "Si2–Si5", "group": "Si(F)(F)(F), which leaves", "length_ang": 3.82, "bond_order": 0.05, "charge": 0.98}, {"atoms": "Si2–F1", "group": "F", "length_ang": 1.618, "bond_order": 0.6, "charge": -0.58, "hydrogen_bonds_accepted": 0, "angle_from_the_leaving_atom": 58}, {"atoms": "Si2–F3", "group": "F", "length_ang": 1.617, "bond_order": 0.61, "charge": -0.59, "hydrogen_bonds_accepted": 0, "angle_from_the_leaving_atom": 78}, {"atoms": "Si2–F4", "group": "F", "length_ang": 1.646, "bond_order": 0.58, "charge": -0.61, "hydrogen_bonds_accepted": 0, "angle_from_the_leaving_atom": 92}, {"atoms": "Si2–F9", "group": "F", "length_ang": 1.612, "bond_order": 0.62, "charge": -0.59, "hydrogen_bonds_accepted": 0, "angle_from_the_leaving_atom": 167}, {"atoms": "Si2–O12", "group": "OH₂", "length_ang": 1.865, "bond_order": 0.42, "charge": -0.69, "hydrogen_bonds_accepted": 0, "angle_from_the_leaving_atom": 80}]}, {"point": "intermediate 4", "what": "an intermediate with the bond broken and a new group on the centre", "molecules": "SiH₂OF₄ + SiF₃⁻ + H₃O⁺ + H₂O", "free_energy_at_25_C_kJ_per_mol": {"ωB97M-V": 19.3, "PBE0-D3(BJ)": 45.2, "r²SCAN-D4": 40.3, "LC-ωPBE-D3(BJ)": 54.6, "ωB97M-V in C-PCM": 49.6}, "energy_without_thermal_terms_by_ωB97M-V_kJ_per_mol": -55.3, "centre": "Si2", "centre's_charge": 2.11, "centre's_neighbours": [{"atoms": "Si2–Si5", "group": "Si(F)(F)(F), which leaves", "length_ang": 5.393, "bond_order": 0, "charge": 0.99}, {"atoms": "Si2–F1", "group": "F", "length_ang": 1.613, "bond_order": 0.62, "charge": -0.59, "hydrogen_bonds_accepted": 0, "angle_from_the_leaving_atom": 115}, {"atoms": "Si2–F3", "group": "F", "length_ang": 1.613, "bond_order": 0.62, "charge": -0.59, "hydrogen_bonds_accepted": 0, "angle_from_the_leaving_atom": 78}, {"atoms": "Si2–F4", "group": "F", "length_ang": 1.63, "bond_order": 0.59, "charge": -0.57, "hydrogen_bonds_accepted": 1, "angle_from_the_leaving_atom": 67}, {"atoms": "Si2–F9", "group": "F", "length_ang": 1.646, "bond_order": 0.58, "charge": -0.61, "hydrogen_bonds_accepted": 0, "angle_from_the_leaving_atom": 150}, {"atoms": "Si2–O11", "group": "OH₂", "length_ang": 1.844, "bond_order": 0.44, "charge": -0.7, "hydrogen_bonds_accepted": 0, "angle_from_the_leaving_atom": 32}]}, {"point": "held point 3", "what": "No lower saddle was found for this part, in which Si2–O11 breaks. In its place this is the structure relaxed with Si2–O11 held apart, from which DFT falls to the bonded side when it's let go.", "force_left_on_that_bond_eV_per_ang": 0.07, "free_energy_at_25_C_kJ_per_mol": {"ωB97M-V": 23.1, "PBE0-D3(BJ)": 46.4, "r²SCAN-D4": 41.8, "LC-ωPBE-D3(BJ)": 55.9, "ωB97M-V in C-PCM": 42.2}, "energy_without_thermal_terms_by_ωB97M-V_kJ_per_mol": -31.1, "centre": "Si2", "centre's_charge": 2.21, "centre's_neighbours": [{"atoms": "Si2–Si5", "group": "Si(F)(F)(F), which leaves", "length_ang": 5.345, "bond_order": 0, "charge": 0.97}, {"atoms": "Si2–F1", "group": "F", "length_ang": 1.569, "bond_order": 0.68, "charge": -0.55, "hydrogen_bonds_accepted": 0, "angle_from_the_leaving_atom": 34}, {"atoms": "Si2–F3", "group": "F", "length_ang": 1.574, "bond_order": 0.68, "charge": -0.56, "hydrogen_bonds_accepted": 0, "angle_from_the_leaving_atom": 133}, {"atoms": "Si2–F4", "group": "F", "length_ang": 1.571, "bond_order": 0.68, "charge": -0.56, "hydrogen_bonds_accepted": 0, "angle_from_the_leaving_atom": 112}, {"atoms": "Si2–F9", "group": "F", "length_ang": 1.571, "bond_order": 0.68, "charge": -0.56, "hydrogen_bonds_accepted": 0, "angle_from_the_leaving_atom": 78}, {"atoms": "Si2–O11", "group": "OH₂", "length_ang": 3.368, "bond_order": 0, "charge": -0.72, "hydrogen_bonds_accepted": 1, "angle_from_the_leaving_atom": 48}]}, "intermediate 2", "saddle 2", "the products' complex"], "barrier_at_25_C_kJ_per_mol": {"ωB97M-V": 65.5, "PBE0-D3(BJ)": 85.3, "r²SCAN-D4": 89.0, "LC-ωPBE-D3(BJ)": 92.7, "ωB97M-V in C-PCM": 76.2}}, "net_reaction": {"about": "That bond's reaction with the neutral reagent, between separate molecules in the continuum with no explicit water, each at 1 mol/L but for water, which is pure. Against eight measured equilibria, ωB97M-V's net reactions are 28 kJ/mol (109%) too favourable for the four in which HF replaces a borate's OH, and 6 (47%) off on average for the rest. Against the NBS tables (Wagman et al., J. Phys. Chem. Ref. Data 11, Suppl. 2, 1982), ωB97M-V in SMD hydrates a lone HF 14 kJ/mol (43%) too weakly, and a water 4 kJ/mol (16%) too strongly, which by itself makes the side with HF too high.", "smiles": "F + F[Si](F)(F)[Si](F)(F)F >> F[SiH](F)F + F[Si](F)(F)F", "free_energy_at_25_C_kJ_per_mol": {"ωB97M-V": -167.1, "PBE0-D3(BJ)": -149.0, "r²SCAN-D4": -165.8, "LC-ωPBE-D3(BJ)": -150.9, "CCSD(T)": -169.9, "ωB97M-V in C-PCM": -168.6}, "energy_without_thermal_terms_by_ωB97M-V_kJ_per_mol": -159.5}, "other_saddles_or_held_points": {"about": "These are the structures' own B3LYP-D4 energies, with no thermal terms, above the reactants' complex. None is on the paths above.", "list": [{"between": ["intermediate 4", "an intermediate with the bond broken and a new group on the centre"], "is_a_saddle": true, "energy_kJ_per_mol": 28.9, "changing_bonds_ang": ["O–H 1.19", "O–H 1.23"]}, {"between": ["an intermediate with the bond broken and a new group on the centre", "a side reaction's product"], "is_a_saddle": true, "energy_kJ_per_mol": 44.3, "changing_bonds_ang": ["Si–H 3.46"]}, {"between": ["the products' complex", "a side reaction's product"], "is_a_saddle": true, "energy_kJ_per_mol": 45.6, "changing_bonds_ang": ["Si–O 4.00", "Si–H 3.56"]}, {"between": ["the products' complex", "intermediate 3"], "is_a_saddle": true, "energy_kJ_per_mol": 46.2, "changing_bonds_ang": ["Si–Si 3.06", "Si–H 2.37"]}, {"between": ["intermediate 3", "an intermediate with the bond broken and a new group on the centre"], "is_a_saddle": true, "energy_kJ_per_mol": 48.1, "changing_bonds_ang": ["Si–Si 3.51", "O–H 1.10", "O–H 1.35"]}, {"between": ["intermediate 4", "a side reaction's product"], "is_a_saddle": true, "energy_kJ_per_mol": 53.5, "changing_bonds_ang": ["Si–O 3.72", "Si–H 3.02", "O–H 1.32", "O–H 1.12"]}]}, "starts_in_the_search": 7882, "doubts": ["Some of these results are doubtful; see the notes after them."], "series": ["SiF₃ bound to a substituted Si, in which what changes is the group that leaves", "SiF₃–SiF₃ with each etchant"], "structures_ang": {"the separate cluster": ["F 0.834 2.094 0.349", "Si 0.911 0.518 0.508", "F 0.963 0.189 2.059", "F 2.277 0.031 -0.137", "Si -0.911 -0.517 -0.508", "F -0.817 -2.096 -0.377", "F -0.982 -0.163 -2.053", "F -2.276 -0.056 0.158"], "the reactants' complex": ["F -0.142 1.595 1.219", "Si -0.466 0.224 1.969", "F -1.842 0.550 2.740", "F 0.571 0.103 3.186", "Si -0.723 -1.777 0.869", "F -0.416 -1.873 -0.692", "F 0.207 -2.893 1.551", "F -2.196 -2.381 1.055", "F -2.165 0.198 -0.139", "O -1.082 1.200 -2.014", "O 1.597 0.966 -1.671", "O 1.596 -0.465 0.665", "H -1.698 0.629 -0.973", "H -1.325 0.752 -2.840", "H -0.095 1.107 -1.929", "H 2.043 0.512 -2.405", "H 2.019 1.839 -1.622", "H 2.405 -0.355 1.188", "H 1.712 0.070 -0.157"], "saddle 1": ["F 2.127 -0.204 2.498", "Si 0.913 0.605 1.793", "F -0.315 -0.390 2.040", "F 0.757 1.841 2.805", "Si 1.647 1.151 -0.310", "F 0.743 0.975 -1.618", "F 1.909 2.747 -0.299", "F 3.111 0.601 -0.680", "F -0.749 1.770 0.644", "O -1.311 -1.710 -1.279", "O 1.211 -1.325 -0.217", "O -2.431 0.509 -0.406", "H -1.611 1.128 0.125", "H -1.752 -2.520 -0.975", "H -1.331 -1.758 -2.249", "H 0.352 -1.549 -0.647", "H 1.893 -1.789 -0.725", "H -3.126 0.280 0.235", "H -2.037 -0.360 -0.735"], "intermediate 1": ["F -1.358 2.602 -0.385", "Si -1.392 1.009 -0.931", "F -2.695 1.290 -1.868", "F 0.021 1.194 -1.720", "Si -1.679 0.211 1.241", "F -0.805 -1.069 1.670", "F -1.545 1.244 2.464", "F -3.194 -0.332 1.407", "F -1.421 -0.663 -1.399", "O 1.105 1.037 1.151", "O 2.408 -0.774 -0.099", "O 0.783 -2.210 -1.310", "H -0.069 -1.721 -1.359", "H 1.291 1.939 0.841", "H 1.347 1.039 2.092", "H 1.904 -0.021 0.391", "H 2.996 -0.359 -0.756", "H 1.708 -1.395 -0.616", "H 0.595 -3.022 -0.812"], "held point 1": ["F -0.268 1.013 -1.303", "Si -1.612 0.430 -1.870", "F -2.101 -0.787 -1.006", "F -1.357 -0.074 -3.340", "Si -1.613 1.396 1.824", "F -1.017 -0.211 2.014", "F -0.063 2.110 1.891", "F -1.954 1.613 3.453", "F -2.717 1.547 -1.912", "O 0.888 -2.317 -1.492", "O 1.111 -1.195 0.803", "O 2.204 1.081 0.704", "H 1.631 -0.295 0.723", "H 0.035 -2.719 -1.725", "H 1.150 -1.794 -2.267", "H 0.967 -1.602 -0.126", "H 0.236 -0.953 1.204", "H 2.981 1.158 1.281", "H 1.497 1.599 1.144"], "intermediate 2": ["F 2.926 1.905 0.971", "Si 2.128 1.095 -0.129", "F 2.351 -0.431 0.180", "F 0.636 1.584 -0.054", "Si -0.026 -1.043 2.407", "F -0.880 -0.949 3.835", "F 0.933 0.309 2.631", "F 1.089 -2.185 2.888", "F 2.787 1.494 -1.505", "O -3.093 0.730 -0.551", "O -1.302 -1.130 -0.483", "O 0.685 -0.363 -2.001", "H -2.007 -0.389 -0.526", "H -3.650 0.694 -1.346", "H -2.687 1.613 -0.570", "H -0.542 -0.862 -1.100", "H -0.915 -1.137 0.500", "H 0.378 0.163 -2.758", "H 1.190 -1.096 -2.390"], "saddle 2": ["F 3.003 1.832 0.938", "Si 2.177 1.060 -0.172", "F 2.349 -0.471 0.148", "F 0.709 1.615 -0.077", "Si -0.059 -0.996 2.357", "F -1.029 -0.812 3.681", "F 0.943 0.304 2.589", "F 0.933 -2.191 2.922", "F 2.868 1.452 -1.534", "O -3.150 0.653 -0.485", "O -1.257 -1.169 -0.456", "O 0.725 -0.282 -2.008", "H -1.982 -0.466 -0.497", "H -3.717 0.620 -1.273", "H -2.778 1.550 -0.484", "H -0.529 -0.869 -1.078", "H -0.822 -1.130 0.612", "H 0.393 0.285 -2.724", "H 1.223 -0.985 -2.457"], "the products' complex": ["F -1.061 1.210 0.562", "Si -0.458 0.553 2.004", "F -1.195 -0.864 1.645", "F -1.329 1.636 2.854", "Si -0.951 -2.200 -0.904", "F 0.498 -1.692 -0.495", "F -0.784 -2.833 -2.360", "F -1.307 -3.416 0.060", "F 0.140 -0.114 3.428", "O -0.285 0.901 -2.049", "O 1.928 1.178 -0.908", "O 1.096 0.908 1.480", "H 1.629 1.070 0.077", "H -1.982 -1.185 -0.918", "H -0.822 1.110 -1.257", "H 2.534 0.444 -1.119", "H 1.056 1.063 -1.484", "H -0.510 1.574 -2.712", "H 1.803 0.657 2.095"], "saddle 3": ["F 0.799 -1.353 1.723", "Si -0.581 -0.831 0.967", "F -0.882 0.353 2.034", "F -1.596 -1.997 1.469", "Si 0.098 -1.456 -1.158", "F -0.286 -0.444 -2.343", "F -0.534 -2.857 -1.635", "F 1.681 -1.675 -1.302", "F 0.701 0.864 0.058", "O -0.311 2.772 -0.890", "O 3.540 -0.530 1.456", "O -2.182 -0.049 -0.070", "H 0.221 1.744 -0.374", "H -0.990 3.147 -0.301", "H -0.772 2.537 -1.715", "H 2.605 -0.787 1.533", "H 3.625 -0.216 0.543", "H -2.103 0.865 -0.400", "H -3.032 -0.088 0.406"], "intermediate 3": ["F 2.308 1.422 -0.563", "Si 0.884 1.038 0.258", "F 0.165 0.600 -1.248", "F 1.470 1.724 1.675", "Si 1.666 -1.133 0.766", "F 1.663 -2.209 -0.449", "F 0.870 -1.929 1.933", "F 3.201 -1.199 1.284", "F -0.627 0.765 1.015", "O -2.320 -1.291 0.621", "O -1.493 -1.362 -1.675", "O 0.225 2.807 -0.161", "H -1.921 -1.398 -0.655", "H -1.818 -0.503 0.930", "H -3.262 -1.058 0.679", "H -0.823 -0.623 -1.638", "H -1.003 -2.187 -1.847", "H 0.055 2.986 -1.103", "H 0.758 3.548 0.179"], "held point 2": ["F 0.977 -0.621 -0.970", "Si 2.229 -0.518 0.050", "F 2.979 0.677 0.841", "F 3.316 -0.472 -1.184", "Si 0.435 2.591 -1.257", "F -0.162 4.156 -1.432", "F -0.019 2.059 -2.791", "F -1.025 1.999 -0.498", "F 2.656 -1.965 0.618", "O -2.255 -0.205 -0.763", "O -1.319 -1.699 1.086", "O 0.910 -0.326 1.355", "H -1.932 -0.831 -0.009", "H -1.778 0.683 -0.671", "H -3.213 -0.051 -0.656", "H -1.174 -2.619 0.801", "H -1.873 -1.751 1.885", "H 0.072 -0.883 1.308", "H 1.175 -0.224 2.285"], "intermediate 4": ["F 1.545 -1.721 2.177", "Si -0.017 -1.318 2.168", "F -0.719 -0.290 3.194", "F -0.894 -1.804 0.884", "Si -1.343 2.756 -1.107", "F -1.171 2.040 0.446", "F 0.291 2.535 -1.528", "F -1.858 1.282 -1.844", "F -0.448 -2.630 3.063", "O -0.602 -0.988 -1.728", "O 0.511 0.184 1.236", "O 1.588 0.160 -1.172", "H -0.847 -1.400 -0.867", "H -1.179 -0.173 -1.827", "H 1.398 1.088 -1.429", "H -0.165 0.877 1.014", "H 1.082 0.089 0.418", "H 0.356 -0.619 -1.596", "H 2.472 -0.068 -1.503"], "held point 3": ["F 1.611 -0.369 0.564", "Si 2.148 1.081 0.831", "F 3.428 0.983 1.740", "F 1.066 1.942 1.577", "Si -0.059 -2.218 -2.749", "F -1.589 -1.718 -3.250", "F 0.558 -0.632 -2.585", "F -0.510 -2.355 -1.087", "F 2.539 1.768 -0.527", "O -1.655 -0.446 0.308", "O -0.589 1.358 -1.112", "O -0.910 -0.399 2.759", "H -1.264 -1.247 -0.133", "H -1.271 0.360 -0.222", "H -0.699 0.497 3.067", "H -1.198 1.946 -1.586", "H -0.180 0.782 -1.793", "H -1.322 -0.414 1.281", "H -0.103 -0.916 2.917"]}, "notes_on_the_results": {"doubts": ["The highest point of the climb is held point 1, and no saddle, so the barrier is only a rough one."]}, "run_times": ["search by a learned potential (OrbMol-v2) plus a model of solvation, 2 runs (11 to 19 atoms): 238 to 1,245 s each on 16 vCPUs (AMD EPYC).", "convergence of saddles, with the descents to their ends, by B3LYP-D4 in C-PCM water, in PySCF, 11 runs (19 atoms): 295 to 2,722 s each on 8 vCPUs (AMD EPYC, Intel Xeon).", "relaxation of the lowest candidates by B3LYP-D4 in C-PCM water, in PySCF, 9 runs (19 atoms): 50 to 512 s each on 8 vCPUs (AMD EPYC, Intel Xeon).", "vibrations by B3LYP-D4 in C-PCM water, in PySCF, 12 runs (19 atoms): 372 to 1,055 s each on 16 vCPUs (AMD EPYC, Intel Xeon).", "def2-TZVPD single points in PySCF, in four functionals in SMD water, and in ωB97M-V also in C-PCM and a vacuum, 21 runs (2 to 19 atoms): 11 to 763 s each on 4 vCPUs (AMD EPYC, Intel Xeon).", "search by a learned potential (OrbMol-v2) plus a model of solvation, 4 runs (2 to 8 atoms): 11 to 22 s each on 4 vCPUs (AMD EPYC, Intel Xeon).", "relaxation of the lowest candidates by B3LYP-D4 in C-PCM water, in PySCF, 5 runs (2 to 11 atoms): 12 to 117 s each on 4 vCPUs (AMD EPYC, Intel Xeon).", "vibrations by B3LYP-D4 in C-PCM water, in PySCF, 5 runs (2 to 11 atoms): 7 to 212 s each on 4 vCPUs (AMD EPYC, Intel Xeon)."]}